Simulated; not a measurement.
{"formula": "Y2SnTe", "space_group": "I4_1/amd", "property": "Mössbauer parameters", "of": {"nucleus": "119Sn"}, "method": {"name": "r²SCAN+rVV10", "program": "dft", "known_error": "In our tests its isomer shifts missed 27 measured ones by 0.12 mm/s on average, and its splittings were typically a quarter off, and too large for tin(II)."}, "notes": ["The parameters are for atoms at rest. Velocities are for the γ ray of 23.87 keV. The splitting has the sign of eQVzz, for the excited level's tabulated quadrupole moment Q of −132 mb (Stone, IAEA, INDC(NDS)-0833, 2021).", "The isomer shift is against CaSnO₃ or SnO₂, from the density at the nucleus by a straight line that is fitted to the measured shifts of 27 sites. How well it ranks similar crystals hasn't been tested.", "Spin–orbit coupling is left out, which can move the gradients at and beside Sn and Te. In our tests it moved some heavy elements' by next to nothing, and Bi's in Bi₂Se₃ by over half."], "values": {"sites": {"Sn": {"isomer_shift_mm_per_s": 1.87, "quadrupole_splitting_mm_per_s": 0.21, "Vzz_1e21_V_per_m2": -2.58, "asymmetry": 0, "Vzz_axis": "along c (towards a neighbouring Y)"}}}, "structure": {"origin_choice": 2, "cell": {"a": 6.178, "c": 12.425}, "sites": [["Y", "8e", 0, 0.25, 0.1199], ["Sn", "4a", 0, 0.75, 0.125], ["Te", "4b", 0, 0.25, 0.375]], "relaxed_in": "r²SCAN+rVV10", "starting_structure": "a calculated one from the Alexandria database"}, "ground_state": {"method": "r²SCAN+rVV10", "program": "dft", "energy_above_hull_meV_per_atom": 0, "magnetic_order": "none"}, "notes_on_the_results": {"notes": ["By Löwdin's projections, Sn's valence shell holds 1.40 s and 3.39 p electrons, of which the p orbital along the axis of Vzz holds 1.14 electrons, and the two across it 1.13 each on average. These counts move charge from anions to cations, so they compare only between sites with like neighbours, and to about 0.03 electron. In our tests an imbalance of under 0.2 electron followed the gradient poorly. In a few test crystals an s electron was worth about +3.6 mm/s of shift, and a p electron −0.4."]}, "run_times": {"this_property": ["r²SCAN+rVV10 single point with electric field gradients, 2 runs (8 atoms): 10 s (864 k-points) and 14 s (2,025 k-points) on 16 vCPUs (AMD EPYC).", "r²SCAN+rVV10 single point (8 atoms, 392 k-points): 28 s on 4 vCPUs (AMD EPYC).", "Together these used 8.3 vCPU-minutes."]}}